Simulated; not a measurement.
{"step": "CH2CHCHCHCHCH* → CH2CHCHCCHCH* + H*", "face": "Cu(111)", "about": "Part of a network of reactions for the thermal atomic layer deposition of Cu on itself. The slab was cut from the crystal at rev-vdW-DF2's lattice (a = 3.608 Å), and is 6.2 Å thick, with its lowest 50% of atoms held. In rev-vdW-DF2's tests of this slab with Cl, CO and an adatom, a finer k-mesh than the energies' moved an energy of adsorption by up to 0.02 eV (1.4%), a wider cell (where the site was the same) by 0.03 eV (2.2%), and more held layers by 0.04 eV (3.0%), where the percentages are of those energies' mean size.", "method": "Plane-wave PAW DFT in our DFT code. rev-vdW-DF2 made the structures and vibrations, from starts that learned potentials proposed, and r²SCAN+rVV10, optB88-vdW and RPBE are single points on those structures. optB88-vdW is close kin to rev-vdW-DF2, so their agreement shows little, and RPBE has no dispersion, so it binds large fragments too weakly. A star marks what is adsorbed. Each fragment is alone in its cell on a clean face, where a film that grows is crowded and rough. Energies are electronic, with no zero-point energy unless they say so. The slab is Cu64, with its lowest 32 atoms held, in a cell of 0.90 nm² by 22.5 Å, with a dipole correction. Its k-mesh is 2×2 shifted for structures and 4×4 shifted for energies, which are extrapolated from a Gaussian smearing of 0.2 eV. Each energy had a search for lower electronic states. rev-vdW-DF2's also tested for a magnet, and the other methods have spin only where it found one. Wavenumbers are with the slab held still, so by the reduced mass the stretch of a bond to one of its atoms is too low, by up to about half where that atom is much the lighter. Reactants and products are each at their lowest found, and apart, from runs that aren't among those timed here. Atoms count as bonded within 1.22 times the sum of their covalent radii plus 0.1 Å, and hollows of different stacking aren't told apart.", "search": "The learned potential PET-MAD began 18 scans and 40 guesses with the bonds half made, and refined the lowest, which it also tried at 24 other places. Another learned potential climbed from 32 copies of the lowest tops. DFT tried 3 of the lowest paths, and a lower one may exist. Moves between sites and conformers are taken to be faster than the step. One calculator jumped between all these structures, which is the likely cause of any warning on its trajectory's energy.", "known_errors": ["Against 15 barriers of small molecules on Ru, Rh, Ir and NiAl, derived from measurements (three are those of functionals that match molecular beams, one of them RPBE), the mean absolute error was 0.41 eV (46% of the mean size) in rev-vdW-DF2, 0.50 (55%) in r²SCAN+rVV10, 0.35 (39%) in optB88-vdW and 0.16 (18%) in RPBE. On average rev-vdW-DF2 put the 7 from the gas 0.56 eV (77%) too low, the 5 splittings on the surface 0.29 eV (31%) too low and the 3 recombinations 0.28 eV (22%) too high. In rev-vdW-DF2, 29 differences between them of over 0.2 eV (0.87 on average) were 58% off, and 86% had the right sign. So rev-vdW-DF2 missed our pass mark (0.2 eV and 25%, with differences under 50% off and 85% right in sign). RPBE met it. Trends between faces are barely tested. No measured case had a halogen, a precursor or a large ligand, or was on Mo or a silicide.", "A random 162 steps were searched again on PET-MAD alone, about three times as hard and from another seed. In rev-vdW-DF2 its top was over 0.1 eV lower (about 14% of a typical barrier) in 24, and that much higher in 11. Only 10 of the lower ones were converged saddles that lead to the products, and those were at most 0.5 eV lower.", "As a test of the program alone, VASP made r²SCAN+rVV10 single points on the same structures for 1099 steps of smaller fragments without spin. Its barriers differed from our DFT code's by a mean 0.004 eV (0.6% of their mean size), and by at most 0.03."], "outcome": "The top is a saddle that was converged on DFT's forces, with a negative curvature along its mode. DFT relaxations from its two sides gave the structures before and after it. Those could stop at 0.05 eV/Å, so either may be a shelf and no true minimum.", "top_above_the_reactants_eV": {"rev-vdW-DF2": 1.18, "r²SCAN+rVV10": 1.13, "optB88-vdW": 1.28, "RPBE": 1.3, "range": "0.17 eV, 14% of their mean size (0.15 eV without RPBE)"}, "reaction_energy_eV": {"rev-vdW-DF2": 0.5, "r²SCAN+rVV10": 0.35, "optB88-vdW": 0.56, "RPBE": 0.58, "range": "0.23 eV, 46% of their mean size (0.21 eV without RPBE)", "signs": "agree"}, "rates": {"about": "By transition-state theory, at kT/h over the highest in free energy of the top and the two sides, with no tunnelling, diffusion or count of equivalent paths. Where two fragments meet, a constant is per site, and is to be multiplied by both coverages. The adsorbate's atoms vibrate harmonically on a rigid slab, with imaginary modes and those under 50 cm⁻¹ raised to that, which understates the entropy of what is loosely bound.", "°C": [200, 300, 400], "forward": {"rev-vdW-DF2_zero_point_change_to_the_top_eV": -0.18, "rev-vdW-DF2_prefactor_over_the_top_at_300_°C_per_s": "5.7e+12", "log10_rate_constant_per_s": {"rev-vdW-DF2": [2.0, 4.0, 5.3], "r²SCAN+rVV10": [2.6, 4.4, 5.7], "optB88-vdW": [0.9, 3.0, 4.5], "RPBE": [0.7, 2.9, 4.4], "range": [1.9, 1.5, 1.3], "range_without_RPBE": [1.7, 1.4, 1.2]}}, "backward": {"rev-vdW-DF2_zero_point_change_to_the_top_eV": -0.04, "rev-vdW-DF2_prefactor_over_the_top_at_300_°C_per_s": "1.3e+13", "log10_rate_constant_per_s": {"rev-vdW-DF2": [6.2, 7.4, 8.3], "r²SCAN+rVV10": [5.2, 6.7, 7.7], "optB88-vdW": [5.8, 7.1, 8.1], "RPBE": [5.7, 7.1, 8.0], "range": [1.0, 0.7, 0.6], "range_without_RPBE": [1.0, 0.7, 0.6]}}}, "in_rev-vdW-DF2": {"apart": {"CH2CHCHCHCHCH*": "C to 3 Cu; C to 1 Cu (×5)", "CH2CHCHCCHCH*": "C to 3 Cu; C to 1 Cu (×4); C to 2 Cu", "H*": "H to 3 Cu"}, "along_the_path": {"before": {"eV_against_the_top_on_the_structures_mesh": -1.13, "parting_C5–H6_Å": 1.11, "bonded": "C to 3 Cu; C to 1 Cu (×3)"}, "top": {"eV_against_the_top_on_the_structures_mesh": 0.0, "parting_C5–H6_Å": 1.78, "bonded": "C to 3 Cu; C to 1 Cu (×4); C to 2 Cu; H to 1 Cu"}, "after": {"eV_against_the_top_on_the_structures_mesh": -0.51, "parting_C5–H6_Å": 2.67, "bonded": "C to 3 Cu; C to 1 Cu (×4); C to 2 Cu; H to 3 Cu"}}, "at_the_top": {"bonds_to_the_slab_Å": {"C1–Cu(s)": [1.98, 2.19, 2.23], "C3–Cu(s)": [2.18], "C5–Cu(s)": [2.0, 2.35], "H6–Cu(s)": [1.55], "C7–Cu(s)": [2.25], "C9–Cu(s)": [2.26], "C11–Cu(s)": [2.15]}, "own_bonds_Å": {"C1–C3": 1.41, "C3–C5": 1.44, "C5–C7": 1.42, "C7–C9": 1.43, "C9–C11": 1.41}, "bader_charge_e": -0.89, "bader_charges_e": {"C1": -0.38, "C3": -0.08, "C5": -0.26, "C7": -0.1, "C9": -0.07, "C11": -0.16}, "work_function_eV": {"clean": 5.02, "with_it": 4.13}, "d_band_centre_of_the_bonded_atoms_when_clean_eV": -2.44, "largest_move_of_a_slab_atom_Å": 0.15, "wavenumbers_cm-1": "1051i 78 108 162 209 227 276 296 348 358 408 429 500 532 631 693 730 751 828 882 899 957 992 1079 1166 1172 1218 1227 1352 1379 1399 1451 1608 2921 2970 2991 3011 3039 3100", "structure_Å": "C1 0.00 0.00 1.56; H2 0.83 0.42 2.15; C3 -1.26 0.30 2.11; H4 -1.32 0.97 2.98; C5 -2.49 -0.28 1.66; H6 -1.97 -1.95 1.30; C7 -3.74 0.09 2.21; H8 -3.77 1.00 2.84; C9 -4.91 -0.73 2.26; H10 -5.84 -0.24 2.58; C11 -4.94 -2.13 2.10; H12 -5.85 -2.66 2.40; H13 -4.02 -2.70 2.21; Cu(s) 0.11 -1.34 0.10; Cu(s) -1.22 1.01 0.05; Cu(s) 1.31 0.92 0.00; Cu(s) -2.51 -1.35 -0.03; Cu(s) -3.81 0.90 0.11; Cu(s) -5.16 -1.37 0.10"}}, "run_times": ["a search for a fragment's poses with the learned potential PET-MAD (77 atoms): 879 s on 16 vCPUs (Intel Xeon).", "a search for a step's saddles with the learned potential PET-MAD (77 atoms): 535 s on 16 vCPUs (Intel Xeon).", "rev-vdW-DF2 search for a saddle and its ends in our DFT code, with the learned potential PET-MAD choosing the steps (77 atoms): 687 s on 16 vCPUs (AMD EPYC).", "rev-vdW-DF2 relaxation of a slab in our DFT code (64 atoms): 33 s on 16 vCPUs (AMD EPYC).", "rev-vdW-DF2 single point on a slab in our DFT code, with a search for lower electronic states, 3 runs (64 to 77 atoms): 61 to 556 s each on 16 vCPUs (AMD EPYC, Intel Xeon).", "r²SCAN+rVV10 single point on a slab in our DFT code, with a search for lower electronic states, 2 runs (64 to 77 atoms): 156 to 168 s each on 16 vCPUs (AMD EPYC).", "optB88-vdW single point on a slab in our DFT code, with a search for lower electronic states, 2 runs (64 to 77 atoms): 51 to 195 s each on 16 vCPUs (AMD EPYC, Intel Xeon).", "RPBE single point on a slab in our DFT code, with a search for lower electronic states, 2 runs (64 to 77 atoms): 42 to 76 s each on 16 vCPUs (AMD EPYC).", "searches for saddles and their ends with a learned potential, and not DFT (77 atoms): 12 s on one shared H100.", "rev-vdW-DF2 force constants of an adsorbate by finite differences in our DFT code, 3 runs (77 atoms): 548 to 930 s each on 16 vCPUs (AMD EPYC, Intel Xeon)."]}